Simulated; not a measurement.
{"formula": "Co5MnSe8", "space_group": "F-43m", "property": "lattice thermal conductivity", "of": {"temperature_K": 600}, "method": {"name": "the phonons' Boltzmann equation with three-phonon, four-phonon and isotope scattering but none by spins, and wave-like tunnelling between branches, on forces from r²SCAN", "program": "The DFT code, phono3py 4.13 and FourPhonon 1.3, with our own scripts for the force constants", "known_error": "In our test of r²SCAN near 300 K on 44 crystals that are bonded in three dimensions, it lay typically 13% above single crystals' measured values and 50% above polycrystals', and one in ten was off by a factor of 2. None of those was a metal or a magnet, or held hydrogen."}, "notes": ["The crystal is taken as perfectly ordered, and any mixing of its elements on one kind of site, as in a solid solution, would usually lower the conductivity, and greatly if their masses differ widely.", "The conductivity is a mean over directions, for the perfect lattice as it is at 0 K, whether or not that survives to this temperature.", "The force constants were fitted to the forces in 56 randomly displaced supercells, with Born charges found by perturbation theory with PBEsol+U, on the crystal as relaxed in that, with a U of 3.32 eV on Co and 3.9 eV on Mn.", "The forces are those of the ferrimagnetic state that was calculated, at 0 K. Heat that the spins carry is left out, and so is their scattering of phonons. That scattering would lower the lattice's part, above all where the spins are disordered. In our test at 300 K, MnF₂, MnO and MnTe, and NiO and Fe₂O₃ with a U, came out at 0.7 to 1.4 times their measured conductivities, but Cr₂O₃ at 3.4 times.", "The strongest bonds set the cubic forces' share, which says little of a loosely held atom.", "The carriers' medians are weighted by the heat that each mode carries, and that of the free path needn't be the product of the other two. These medians follow whichever modes still carry the heat, so more scattering can raise them.", "Branches are counted from the lowest at each wavevector.", "The phonons' mesh has 729 wavevectors, and a listed mode's share of the heat is that of all its equivalent wavevectors together. The modes nearest Γ also stand for the longer waves that the mesh misses, so their shares, and those of the lowest frequencies, depend on the mesh.", "Tunnelling between branches is in the conductivity, and is left out of the shares of the heat and of the medians.", "An element's sites are numbered in the order in which the structure lists them.", "The heat capacity and the diffusivity too are the vibrations' alone.", "Wavevectors q are in the reciprocal axes of the conventional cell.", "The remaining notes are on the crystal's structure and ground state.", "r²SCAN's large moments can open a gap in a chalcogenide or pnictide of Fe, Co or Ni that is really a metal, as FeSe is, though a real gap may also be over twice as wide.", "r²SCAN can choose the wrong magnetic order, or give one to a crystal that really has none."], "values": {"conductivity_W_per_m_K": 5.8, "isotopically_pure_conductivity_W_per_m_K": 5.9, "conductivity_in_100_nm_grains_W_per_m_K": 3.9, "frequency_below_which_heat_is_carried_in_100_nm_grains_cm-1": {"50%": 65, "90%": 147}, "percent_of_heat_by_the_lowest_three_branches_in_100_nm_grains": 71, "lattice_thermal_diffusivity_mm2_per_s": 2.6, "isochoric_heat_capacity_MJ_per_m3_K": 2.22, "heat_carriers": {"median_free_path_nm": 43, "median_speed_km_per_s": 2.5, "median_lifetime_ps": 17, "percent_of_heat_capacity_that_carries_half_the_heat": 1.3}, "frequency_below_which_heat_is_carried_cm-1": {"50%": 56, "90%": 134}, "percent_of_heat_by_frequency_cm-1": {"0 to 20": 6, "20 to 40": 24, "40 to 60": 28, "60 to 80": 18, "80 to 100": 6, "100 to 120": 6, "120 to 140": 5, "140 to 160": 3, "160 to 180": 2, "over 180": 3}, "percent_of_heat_by_branch": {"1": 24, "2": 30, "3": 25, "4": 1, "5": 2, "6": 2, "7 to 42": 14}, "modes_that_carry_the_most_heat": [{"branch": 3, "at": "q = (1/9, 1/9, 1/9)", "equivalent_wavevectors": 8, "frequency_cm-1": 31, "speed_km_per_s": 4.8, "lifetime_ps": 43, "percent_of_heat": 5.7}, {"branch": 3, "at": "q = (1/3, 1/9, 1/9)", "equivalent_wavevectors": 24, "frequency_cm-1": 57, "speed_km_per_s": 4.4, "lifetime_ps": 19, "percent_of_heat": 4.4}, {"branch": 3, "at": "q = (2/9, 2/9, 0)", "equivalent_wavevectors": 12, "frequency_cm-1": 49, "speed_km_per_s": 4.5, "lifetime_ps": 24, "percent_of_heat": 3.1}, {"branch": 2, "at": "q = (1/9, 1/9, 1/9)", "equivalent_wavevectors": 8, "frequency_cm-1": 16, "speed_km_per_s": 2.5, "lifetime_ps": 89, "percent_of_heat": 3.1}, {"branch": 1, "at": "q = (1/9, 1/9, 1/9)", "equivalent_wavevectors": 8, "frequency_cm-1": 16, "speed_km_per_s": 2.5, "lifetime_ps": 89, "percent_of_heat": 3.1}, {"branch": 2, "at": "q = (1/3, 1/9, 1/9)", "equivalent_wavevectors": 24, "frequency_cm-1": 32, "speed_km_per_s": 2.5, "lifetime_ps": 38, "percent_of_heat": 3.0}, {"branch": 1, "at": "q = (1/3, 1/9, 1/9)", "equivalent_wavevectors": 24, "frequency_cm-1": 32, "speed_km_per_s": 2.7, "lifetime_ps": 32, "percent_of_heat": 2.8}, {"branch": 3, "at": "q = (2/9, 0, 0)", "equivalent_wavevectors": 6, "frequency_cm-1": 34, "speed_km_per_s": 4.5, "lifetime_ps": 31, "percent_of_heat": 2.5}], "heat_capacity_weighted_anharmonic_linewidth_percent_of_frequency": 1.2, "cubic_forces_at_classical_thermal_displacements_percent_of_harmonic": 23, "four_phonon_percent_of_heat_carrying_phonons_scattering": 7, "tunnelling_percent_of_conductivity": 4}, "structure": {"cell": {"a": 10.084}, "sites": [["Co", "4a", 0, 0, 0], ["Co", "16e", 0.6252, 0.6252, 0.6252], ["Mn", "4c", 0.25, 0.25, 0.25], ["Se", "16e", 0.3896, 0.3896, 0.3896], ["Se", "16e", 0.8626, 0.8626, 0.8626]], "relaxed_in": "r²SCAN", "starting_structure": "a calculated one from the Alexandria database"}, "ground_state": {"method": "r²SCAN", "program": "dft", "energy_above_hull_meV_per_atom": 18, "magnetic_order": "ferrimagnetic"}, "notes_on_the_results": {"notes": ["The conductivity would be 8% higher without four-phonon scattering, and 1% lower in the relaxation-time approximation.", "Our own correction for the longest sound waves, which phono3py's mesh samples poorly, gives 10% of the conductivity.", "The grains' walls are taken to scatter every phonon. The conductivity in grains includes 0.24 W/(m K) of tunnelling, which was calculated again with the walls' scattering added to the modes' widths.", "Tunnelling isn't calculated again for the mean values without four-phonon scattering and with one isotope of each element, but is held at 0.24 W/(m K).", "By the fitted force constants, the lowest optical mode at Γ is 111 cm⁻¹, with 73% of its kinetic energy on Se (45% on Se1 and 28% on Se2) and 27% on Co (27% on Co2); and the lowest mode of the waves that double the cell, at L, is 57 cm⁻¹, moving the atoms mostly across the wavevector, with 68% of its kinetic energy on Se (37% on Se1 and 31% on Se2) and 27% on Co (24% on Co2). A mode can be low because its atoms are heavy, so these shares needn't show which atom is held most loosely.", "A separate calculation of its harmonic spectrum, by frozen waves, found no imaginary mode at its own wavevectors."]}, "run_times": {"this_property": ["Drawing of randomly displaced supercells: 1 s on 4 vCPUs (AMD EPYC).", "r²SCAN single point, 60 runs (spin-polarised): from 65 s (42 atoms, 24 k-points) to 5.3 min (70 atoms, 50 k-points) on 16 vCPUs (AMD EPYC), summing to 2.5 h.", "PBEsol+U single point, 5 runs (14 atoms, spin-polarised): from 7 s (3×3×3 k-mesh, light settings) to 23 s (6×6×6 k-mesh) on 4 vCPUs (AMD EPYC), summing to 66 s.", "PBEsol+U search for the lowest filling of the orbitals, 2 runs (14 atoms, 2×2×2 k-mesh, spin-polarised, light settings): 7 to 46 s each on 4 vCPUs (AMD EPYC).", "PBEsol+U relaxation (14 atoms, 4×4×4 k-mesh, spin-polarised, 5 steps): 29 s on 4 vCPUs (AMD EPYC).", "PBEsol+U single point with band energies, 2 runs (14 atoms, 6×6×6 k-mesh, spin-polarised): 35 s (bands at 13 k-points) and 47 s (bands at 33 k-points) on 4 vCPUs (AMD EPYC).", "PBEsol+U DFPT permittivity and Born charges with their ground state (14 atoms, 5×5×5 k-mesh, further k-points of its own for the field's response, spin-polarised): 1.7 min on 16 vCPUs (AMD EPYC).", "phono3py and FourPhonon, phonon Boltzmann transport with three-phonon scattering and randomly sampled four-phonon processes, after a fit of force constants to given forces (14 atoms, 729 three-phonon q-points): 1.7 min on 16 vCPUs (Intel Xeon).", "Together these used 41 vCPU-hours."]}}